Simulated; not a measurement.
{"material": "amorphous La₀.₇Lu₀.₃O₁.₀₉N₀.₂₇ on 4H-SiC", "family": "amorphous insulators on GaN and silicon carbide", "design": {"channel": "4H-SiC", "host": "La", "guest": "Lu", "share": 0.3, "nitrogen": 0.2}, "what": "one periodic stack of amorphous La₀.₇Lu₀.₃O₁.₀₉N₀.₂₇ and 4H-SiC(0001), with two interfaces", "formula": "La25Lu11C120H24N12O48Si120", "method": "Quenched from the melt with the learned potential PET-MAD, and partly relaxed in r²SCAN with the channel's inner planes held. The barriers use this stack's line-up, HSE06 edges for the channel, and dielectric-dependent PBE0 edges for the vibrating glass. The channel is two mirrored halves, whose backs are capped with hydrogen and face each other across a gap.", "check_against_measurements": {"summary": "Barriers for holes were compared with 18 photoemission values from three groups, mostly of simple oxides on GaN. A change of insulator within one group's values was 0.63 eV off, against 1.03 eV for predicting no change, but among the metal oxides alone it was hardly better than predicting no change. Barriers for electrons failed the same check (1.6 eV off, no better than no change), and oxynitrides, the interface's own dipole and the other properties are unchecked.", "properties": {"barrier for holes": {"bar": "missed, with an error in a change of 0.63 eV, where 0.5 was allowed and predicting no change gives 1.03", "least_change_taken_as_resolved": "0.65 eV"}}, "failed": {"barrier for electrons": "an error in a change of 1.63 eV, against a bar of 0.50 and 1.60 for predicting no change"}}, "known_limit": "Against 12 measured cases on GaN and SiC, ten of this method's conduction edges were within about 0.8 eV, as often high as low. MgO's was about 3 eV too low, and that of an oxide of Al and Ti 1.5 eV too high. So a change in the barrier for electrons between insulators was no better than predicting none.", "caveats": ["By our own rule, a cell is partly crystallised if its cations' strongest Bragg peak is over half a perfect crystal's. Glassy ones have 0.15 to 0.4 of it, and some lie between.", "The hybrid's gaps of these glasses can miss those of real films by about 2 eV either way. Silica's is 9.9 eV against a measured 8.9 (Afanas'ev and Stesmans, 2000), and MgO's barriers on GaN are 2.3 eV for holes and 0.1 for electrons, against a measured 1.2 and 2.8 (Supardan and colleagues, 2019)."], "caution": "Some of these results are doubtful; see the notes after them.", "quench_ps": 13.8, "partly_crystallised": false, "strongest_bragg_peak_of_the_cations": 0.354, "barriers_ev": {"electrons": 0.095, "holes": 0.268}, "r2scan_gap_at_one_k_point_ev": 0.773, "largest_force_left_ev_angstrom": 0.473, "structure_from_learned_potential": {"lattice_angstrom": [[9.228, 5.328, 0.0], [-9.228, 5.328, 0.0], [0.0, 0.0, 45.962]], "sites_fractional": [["Si", 0.0002, 0.4988, 0.5969], ["Si", 0.1723, 0.84, 0.6001], ["Si", 0.0015, 0.0022, 0.5988], ["Si", 0.1668, 0.3326, 0.5971], ["Si", 0.3377, 0.6711, 0.5972], ["Si", 0.3335, 0.169, 0.5984], ["Si", 0.4973, 0.499, 0.597], ["Si", 0.6631, 0.8358, 0.5925], ["Si", 0.5056, 0.0026, 0.5979], ["Si", 0.6693, 0.3374, 0.5981], ["Si", 0.8397, 0.6691, 0.5962], ["Si", 0.8362, 0.1711, 0.5851], ["C", 0.1681, 0.6686, 0.584], ["C", 0.3377, 0.0039, 0.5839], ["C", 0.166, 0.1666, 0.5832], ["C", 0.3334, 0.5011, 0.583], ["C", 0.4991, 0.8354, 0.5812], ["C", 0.5018, 0.3353, 0.5835], ["C", 0.6682, 0.6673, 0.5833], ["C", 0.8343, 0.0012, 0.5824], ["C", 0.669, 0.1717, 0.582], ["C", 0.8347, 0.501, 0.5826], ["C", 0.0033, 0.8374, 0.5835], ["C", 0.0043, 0.3367, 0.5813], ["Si", 0.1669, 0.6678, 0.5426], ["Si", 0.3335, 0.0002, 0.5427], ["Si", 0.167, 0.1662, 0.5422], ["Si", 0.3333, 0.4999, 0.5419], ["Si", 0.4988, 0.8332, 0.5409], ["Si", 0.5, 0.3336, 0.5423], ["Si", 0.6665, 0.6665, 0.5415], ["Si", 0.8337, 0.9991, 0.5404], ["Si", 0.6655, 0.1677, 0.5407], ["Si", 0.8335, 0.5005, 0.5418], ["Si", 0.0018, 0.8345, 0.5424], ["Si", 0.002, 0.3352, 0.5402], ["C", 0.1667, 0.5, 0.5279], ["C", 0.3333, 0.8333, 0.5279], ["C", 0.1667, 1.0, 0.5279], ["C", 0.3333, 0.3333, 0.5279], ["C", 0.5, 0.6667, 0.5279], ["C", 0.5, 0.1667, 0.5279], ["C", 0.6667, 0.5, 0.5279], ["C", 0.8333, 0.8333, 0.5279], ["C", 0.6667, 1.0, 0.5279], ["C", 0.8333, 0.3333, 0.5279], ["C", 0.0, 0.6667, 0.5279], ["C", 0.0, 0.1667, 0.5279], ["Si", 0.1667, 0.5, 0.4867], ["Si", 0.3333, 0.8333, 0.4867], ["Si", 0.1667, 1.0, 0.4867], ["Si", 0.3333, 0.3333, 0.4867], ["Si", 0.5, 0.6667, 0.4867], ["Si", 0.5, 0.1667, 0.4867], ["Si", 0.6667, 0.5, 0.4867], ["Si", 0.8333, 0.8333, 0.4867], ["Si", 0.6667, 1.0, 0.4867], ["Si", 0.8333, 0.3333, 0.4867], ["Si", 0.0, 0.6667, 0.4867], ["Si", 0.0, 0.1667, 0.4867], ["C", 0.1667, 0.6667, 0.473], ["C", 0.3333, 0.0, 0.473], ["C", 0.1667, 0.1667, 0.473], ["C", 0.3333, 0.5, 0.473], ["C", 0.5, 0.8333, 0.473], ["C", 0.5, 0.3333, 0.473], ["C", 0.6667, 0.6667, 0.473], ["C", 0.8333, 0.0, 0.473], ["C", 0.6667, 0.1667, 0.473], ["C", 0.8333, 0.5, 0.473], ["C", 0.0, 0.8333, 0.473], ["C", 0.0, 0.3333, 0.473], ["Si", 0.1667, 0.6667, 0.4319], ["Si", 0.3333, 0.0, 0.4319], ["Si", 0.1667, 0.1667, 0.4319], ["Si", 0.3333, 0.5, 0.4319], ["Si", 0.5, 0.8333, 0.4319], ["Si", 0.5, 0.3333, 0.4319], ["Si", 0.6667, 0.6667, 0.4319], ["Si", 0.8333, 0.0, 0.4319], ["Si", 0.6667, 0.1667, 0.4319], ["Si", 0.8333, 0.5, 0.4319], ["Si", 0.0, 0.8333, 0.4319], ["Si", 0.0, 0.3333, 0.4319], ["C", 1.0, 0.5, 0.4183], ["C", 0.1667, 0.8333, 0.4183], ["C", 0.0, 0.0, 0.4183], ["C", 0.1667, 0.3333, 0.4183], ["C", 0.3333, 0.6667, 0.4183], ["C", 0.3333, 0.1667, 0.4183], ["C", 0.5, 0.5, 0.4183], ["C", 0.6667, 0.8333, 0.4183], ["C", 0.5, 1.0, 0.4183], ["C", 0.6667, 0.3333, 0.4183], ["C", 0.8333, 0.6667, 0.4183], ["C", 0.8333, 0.1667, 0.4183], ["Si", 1.0, 0.5, 0.3771], ["Si", 0.1667, 0.8333, 0.3771], ["Si", 0.0, 0.0, 0.3771], ["Si", 0.1667, 0.3333, 0.3771], ["Si", 0.3333, 0.6667, 0.3771], ["Si", 0.3333, 0.1667, 0.3771], ["Si", 0.5, 0.5, 0.3771], ["Si", 0.6667, 0.8333, 0.3771], ["Si", 0.5, 1.0, 0.3771], ["Si", 0.6667, 0.3333, 0.3771], ["Si", 0.8333, 0.6667, 0.3771], ["Si", 0.8333, 0.1667, 0.3771], ["C", 0.1667, 0.6667, 0.3634], ["C", 0.3333, 0.0, 0.3634], ["C", 0.1667, 0.1667, 0.3634], ["C", 0.3333, 0.5, 0.3634], ["C", 0.5, 0.8333, 0.3634], ["C", 0.5, 0.3333, 0.3634], ["C", 0.6667, 0.6667, 0.3634], ["C", 0.8333, 0.0, 0.3634], ["C", 0.6667, 0.1667, 0.3634], ["C", 0.8333, 0.5, 0.3634], ["C", 0.0, 0.8333, 0.3634], ["C", 0.0, 0.3333, 0.3634], ["H", 0.1667, 0.6667, 0.3401], ["H", 0.3333, 0.0, 0.3401], ["H", 0.1667, 0.1667, 0.3401], ["H", 0.3333, 0.5, 0.3401], ["H", 0.5, 0.8333, 0.3401], ["H", 0.5, 0.3333, 0.3401], ["H", 0.6667, 0.6667, 0.3401], ["H", 0.8333, 0.0, 0.3401], ["H", 0.6667, 0.1667, 0.3401], ["H", 0.8333, 0.5, 0.3401], ["H", 0.0, 0.8333, 0.3401], ["H", 0.0, 0.3333, 0.3401], ["Si", 0.9987, 0.502, 0.9981], ["Si", 0.1719, 0.8385, 0.9982], ["Si", 0.0012, 0.9994, 0.0037], ["Si", 0.157, 0.3263, 0.0003], ["Si", 0.3311, 0.6616, 0.9978], ["Si", 0.3306, 0.1706, 0.9997], ["Si", 0.5009, 0.5035, 0.9984], ["Si", 0.6711, 0.8322, 0.9995], ["Si", 0.5032, 0.9957, 0.0001], ["Si", 0.6628, 0.3266, 0.997], ["Si", 0.8353, 0.6665, 0.9981], ["Si", 0.8318, 0.1629, 0.9998], ["C", 0.1673, 0.6682, 0.012], ["C", 0.3368, 0.0029, 0.0127], ["C", 0.1655, 0.1662, 0.0152], ["C", 0.3288, 0.4959, 0.0128], ["C", 0.5, 0.8277, 0.013], ["C", 0.5003, 0.3347, 0.0128], ["C", 0.6704, 0.6675, 0.0133], ["C", 0.8331, 0.9991, 0.0145], ["C", 0.6663, 0.1638, 0.0133], ["C", 0.8309, 0.498, 0.0121], ["C", 0.0021, 0.8308, 0.0132], ["C", 0.9951, 0.3337, 0.0134], ["Si", 0.1668, 0.6669, 0.0538], ["Si", 0.3341, 0.0006, 0.0542], ["Si", 0.1668, 0.1669, 0.0555], ["Si", 0.3326, 0.4995, 0.0541], ["Si", 0.4998, 0.8318, 0.0543], ["Si", 0.5004, 0.3339, 0.0539], ["Si", 0.6674, 0.6665, 0.0543], ["Si", 0.8333, 0.9999, 0.0553], ["Si", 0.6666, 0.1667, 0.0544], ["Si", 0.8324, 0.4994, 0.0537], ["Si", 0.0003, 0.8326, 0.0547], ["Si", 0.9989, 0.3339, 0.0545], ["C", 0.1667, 0.5, 0.0684], ["C", 0.3333, 0.8333, 0.0684], ["C", 0.1667, 1.0, 0.0684], ["C", 0.3333, 0.3333, 0.0684], ["C", 0.5, 0.6667, 0.0684], ["C", 0.5, 0.1667, 0.0684], ["C", 0.6667, 0.5, 0.0684], ["C", 0.8333, 0.8333, 0.0684], ["C", 0.6667, 1.0, 0.0684], ["C", 0.8333, 0.3333, 0.0684], ["C", 0.0, 0.6667, 0.0684], ["C", 0.0, 0.1667, 0.0684], ["Si", 0.1667, 0.5, 0.1096], ["Si", 0.3333, 0.8333, 0.1096], ["Si", 0.1667, 1.0, 0.1096], ["Si", 0.3333, 0.3333, 0.1096], ["Si", 0.5, 0.6667, 0.1096], ["Si", 0.5, 0.1667, 0.1096], ["Si", 0.6667, 0.5, 0.1096], ["Si", 0.8333, 0.8333, 0.1096], ["Si", 0.6667, 1.0, 0.1096], ["Si", 0.8333, 0.3333, 0.1096], ["Si", 0.0, 0.6667, 0.1096], ["Si", 0.0, 0.1667, 0.1096], ["C", 0.1667, 0.6667, 0.1233], ["C", 0.3333, 0.0, 0.1233], ["C", 0.1667, 0.1667, 0.1233], ["C", 0.3333, 0.5, 0.1233], ["C", 0.5, 0.8333, 0.1233], ["C", 0.5, 0.3333, 0.1233], ["C", 0.6667, 0.6667, 0.1233], ["C", 0.8333, 0.0, 0.1233], ["C", 0.6667, 0.1667, 0.1233], ["C", 0.8333, 0.5, 0.1233], ["C", 0.0, 0.8333, 0.1233], ["C", 0.0, 0.3333, 0.1233], ["Si", 0.1667, 0.6667, 0.1644], ["Si", 0.3333, 0.0, 0.1644], ["Si", 0.1667, 0.1667, 0.1644], ["Si", 0.3333, 0.5, 0.1644], ["Si", 0.5, 0.8333, 0.1644], ["Si", 0.5, 0.3333, 0.1644], ["Si", 0.6667, 0.6667, 0.1644], ["Si", 0.8333, 0.0, 0.1644], ["Si", 0.6667, 0.1667, 0.1644], ["Si", 0.8333, 0.5, 0.1644], ["Si", 0.0, 0.8333, 0.1644], ["Si", 0.0, 0.3333, 0.1644], ["C", 1.0, 0.5, 0.1779], ["C", 0.1667, 0.8333, 0.1779], ["C", 0.0, 0.0, 0.1779], ["C", 0.1667, 0.3333, 0.1779], ["C", 0.3333, 0.6667, 0.1779], ["C", 0.3333, 0.1667, 0.1779], ["C", 0.5, 0.5, 0.1779], ["C", 0.6667, 0.8333, 0.1779], ["C", 0.5, 1.0, 0.1779], ["C", 0.6667, 0.3333, 0.1779], ["C", 0.8333, 0.6667, 0.1779], ["C", 0.8333, 0.1667, 0.1779], ["Si", 1.0, 0.5, 0.2191], ["Si", 0.1667, 0.8333, 0.2191], ["Si", 0.0, 0.0, 0.2191], ["Si", 0.1667, 0.3333, 0.2191], ["Si", 0.3333, 0.6667, 0.2191], ["Si", 0.3333, 0.1667, 0.2191], ["Si", 0.5, 0.5, 0.2191], ["Si", 0.6667, 0.8333, 0.2191], ["Si", 0.5, 1.0, 0.2191], ["Si", 0.6667, 0.3333, 0.2191], ["Si", 0.8333, 0.6667, 0.2191], ["Si", 0.8333, 0.1667, 0.2191], ["C", 0.1667, 0.6667, 0.2328], ["C", 0.3333, 0.0, 0.2328], ["C", 0.1667, 0.1667, 0.2328], ["C", 0.3333, 0.5, 0.2328], ["C", 0.5, 0.8333, 0.2328], ["C", 0.5, 0.3333, 0.2328], ["C", 0.6667, 0.6667, 0.2328], ["C", 0.8333, 0.0, 0.2328], ["C", 0.6667, 0.1667, 0.2328], ["C", 0.8333, 0.5, 0.2328], ["C", 0.0, 0.8333, 0.2328], ["C", 0.0, 0.3333, 0.2328], ["H", 0.1667, 0.6667, 0.2561], ["H", 0.3333, 0.0, 0.2561], ["H", 0.1667, 0.1667, 0.2561], ["H", 0.3333, 0.5, 0.2561], ["H", 0.5, 0.8333, 0.2561], ["H", 0.5, 0.3333, 0.2561], ["H", 0.6667, 0.6667, 0.2561], ["H", 0.8333, 0.0, 0.2561], ["H", 0.6667, 0.1667, 0.2561], ["H", 0.8333, 0.5, 0.2561], ["H", 0.0, 0.8333, 0.2561], ["H", 0.0, 0.3333, 0.2561], ["La", 0.8569, 0.3133, 0.9308], ["La", 0.3812, 0.4057, 0.7438], ["N", 0.4376, 0.8681, 0.7137], ["N", 0.8973, 0.2242, 0.8442], ["O", 0.3318, 0.6583, 0.9618], ["Lu", 0.7721, 0.7099, 0.7974], ["O", 0.8364, 0.6662, 0.6319], ["La", 0.1831, 0.7247, 0.7281], ["O", 0.8474, 0.6729, 0.9618], ["O", 0.1875, 0.6502, 0.68], ["O", 0.0242, 0.4986, 0.8939], ["O", 0.5087, 0.9822, 0.9643], ["O", 0.4564, 0.296, 0.7826], ["N", 0.8943, 0.6196, 0.7761], ["O", 0.5934, 0.3447, 0.7252], ["O", 0.6713, 0.3272, 0.6332], ["O", 0.8856, 0.2828, 0.7671], ["O", 0.7747, 0.1536, 0.7], ["Lu", 0.4536, 0.0728, 0.7272], ["La", 0.4248, 0.0978, 0.9343], ["O", 0.386, 0.8715, 0.9068], ["La", 0.3093, 0.4202, 0.9345], ["La", 0.1222, 0.3512, 0.8701], ["O", 0.8316, 0.1457, 0.9643], ["O", 0.952, 0.0108, 0.7231], ["La", 0.502, 0.3239, 0.6702], ["O", 0.985, 0.8793, 0.8987], ["La", 0.1208, 0.4594, 0.7866], ["O", 0.2895, 0.2497, 0.8494], ["O", 0.2345, 0.982, 0.7382], ["O", 0.2511, 0.8966, 0.8474], ["O", 0.6953, 0.9017, 0.9021], ["La", 0.1452, 0.0446, 0.6753], ["La", 0.8777, 0.464, 0.8535], ["O", 0.9977, 0.2013, 0.9071], ["N", 0.6371, 0.6931, 0.7567], ["O", 0.9766, 0.726, 0.6981], ["La", 0.0051, 0.2517, 0.7242], ["La", 0.041, 0.7008, 0.9268], ["N", 0.7535, 0.5372, 0.8942], ["N", 0.2713, 0.2958, 0.6943], ["La", 0.7692, 0.6192, 0.7253], ["Lu", 0.7026, 0.062, 0.8707], ["La", 0.5447, 0.3334, 0.8715], ["Lu", 0.3697, 0.8745, 0.6635], ["Lu", 0.51, 0.8191, 0.9372], ["O", 0.1769, 0.8533, 0.9625], ["La", 0.796, 0.0928, 0.8023], ["La", 0.6729, 0.8949, 0.715], ["La", 0.2771, 0.4953, 0.6674], ["O", 0.1023, 0.5741, 0.8323], ["Lu", 0.0886, 0.7459, 0.8069], ["N", 0.5643, 0.9278, 0.8327], ["La", 0.7671, 0.1407, 0.6522], ["O", 0.3281, 0.1822, 0.6332], ["O", 0.1278, 0.2995, 0.9657], ["O", 0.3103, 0.1734, 0.9647], ["O", 0.9988, 0.51, 0.9621], ["O", 0.9252, 0.747, 0.8375], ["Lu", 0.0138, 0.6542, 0.6578], ["O", 0.5642, 0.0711, 0.7701], ["Lu", 0.6806, 0.716, 0.6495], ["N", 0.356, 0.5274, 0.7934], ["O", 0.7055, 0.906, 0.6671], ["O", 0.3624, 0.6871, 0.6321], ["La", 0.9167, 0.0022, 0.9372], ["O", 0.1703, 0.9754, 0.8012], ["O", 0.6479, 0.2017, 0.8926], ["O", 0.3491, 0.5534, 0.8864], ["O", 0.983, 0.0041, 0.6334], ["O", 0.8871, 0.9407, 0.7937], ["O", 0.1514, 0.3348, 0.6317], ["O", 0.6244, 0.5612, 0.8335], ["O", 0.1872, 0.4965, 0.7359], ["O", 0.3842, 0.0747, 0.6829], ["La", 0.7508, 0.7287, 0.8744], ["La", 0.7047, 0.3493, 0.7737], ["N", 0.5075, 0.5243, 0.9619], ["O", 0.4535, 0.3225, 0.9145], ["N", 0.6582, 0.3106, 0.9598], ["La", 0.428, 0.0614, 0.81], ["La", 0.3436, 0.7495, 0.864], ["La", 0.1064, 0.9917, 0.8515], ["O", 0.248, 0.7347, 0.7801], ["O", 0.6897, 0.8463, 0.9639], ["O", 0.9854, 0.4753, 0.6315], ["N", 0.5413, 0.0071, 0.6331], ["La", 0.4816, 0.7695, 0.7827], ["O", 0.6485, 0.2796, 0.8251], ["O", 0.146, 0.2407, 0.764], ["N", 0.175, 0.8462, 0.6368], ["Lu", 0.0806, 0.0202, 0.7625], ["Lu", 0.658, 0.4899, 0.9395], ["Lu", 0.422, 0.4055, 0.8163], ["O", 0.608, 0.6078, 0.6887], ["O", 0.4999, 0.5095, 0.6327]]}, "structure_after_r2scan": {"lattice_angstrom": [[9.228, 5.328, 0.0], [-9.228, 5.328, 0.0], [0.0, 0.0, 45.962]], "sites_fractional": [["Si", 0.9993, 0.4978, 0.5965], ["Si", 0.1729, 0.8386, 0.5998], ["Si", 0.9988, 0.9996, 0.5978], ["Si", 0.1648, 0.329, 0.5974], ["Si", 0.3333, 0.6672, 0.5975], ["Si", 0.3341, 0.1687, 0.5983], ["Si", 0.4994, 0.5014, 0.5989], ["Si", 0.662, 0.8343, 0.589], ["Si", 0.5088, 0.0015, 0.5988], ["Si", 0.6695, 0.3372, 0.5982], ["Si", 0.84, 0.6675, 0.5957], ["Si", 0.8351, 0.1721, 0.5857], ["C", 0.1674, 0.6676, 0.5837], ["C", 0.3399, 0.0037, 0.5844], ["C", 0.1651, 0.1644, 0.5831], ["C", 0.3332, 0.4992, 0.584], ["C", 0.4964, 0.8322, 0.5815], ["C", 0.502, 0.337, 0.5841], ["C", 0.6686, 0.6685, 0.5838], ["C", 0.8325, 0.001, 0.5819], ["C", 0.6676, 0.1703, 0.5821], ["C", 0.8341, 0.4998, 0.5822], ["C", 0.0032, 0.8365, 0.5833], ["C", 0.0039, 0.335, 0.5812], ["Si", 0.1666, 0.6673, 0.5426], ["Si", 0.3342, 0.0003, 0.543], ["Si", 0.1672, 0.1657, 0.5423], ["Si", 0.3329, 0.4988, 0.5425], ["Si", 0.4977, 0.8324, 0.5407], ["Si", 0.4999, 0.3341, 0.5427], ["Si", 0.6662, 0.666, 0.5411], ["Si", 0.8337, 0.9995, 0.5397], ["Si", 0.6653, 0.1676, 0.5407], ["Si", 0.8338, 0.5004, 0.5417], ["Si", 0.0025, 0.8344, 0.5423], ["Si", 0.0018, 0.335, 0.5402], ["C", 0.1667, 0.5, 0.5279], ["C", 0.3333, 0.8333, 0.5279], ["C", 0.1667, 1.0, 0.5279], ["C", 0.3333, 0.3333, 0.5279], ["C", 0.5, 0.6667, 0.5279], ["C", 0.5, 0.1667, 0.5279], ["C", 0.6667, 0.5, 0.5279], ["C", 0.8333, 0.8333, 0.5279], ["C", 0.6667, 1.0, 0.5279], ["C", 0.8333, 0.3333, 0.5279], ["C", 0.0, 0.6667, 0.5279], ["C", 0.0, 0.1667, 0.5279], ["Si", 0.1667, 0.5, 0.4867], ["Si", 0.3333, 0.8333, 0.4867], ["Si", 0.1667, 1.0, 0.4867], ["Si", 0.3333, 0.3333, 0.4867], ["Si", 0.5, 0.6667, 0.4867], ["Si", 0.5, 0.1667, 0.4867], ["Si", 0.6667, 0.5, 0.4867], ["Si", 0.8333, 0.8333, 0.4867], ["Si", 0.6667, 1.0, 0.4867], ["Si", 0.8333, 0.3333, 0.4867], ["Si", 0.0, 0.6667, 0.4867], ["Si", 0.0, 0.1667, 0.4867], ["C", 0.1667, 0.6667, 0.473], ["C", 0.3333, 0.0, 0.473], ["C", 0.1667, 0.1667, 0.473], ["C", 0.3333, 0.5, 0.473], ["C", 0.5, 0.8333, 0.473], ["C", 0.5, 0.3333, 0.473], ["C", 0.6667, 0.6667, 0.473], ["C", 0.8333, 0.0, 0.473], ["C", 0.6667, 0.1667, 0.473], ["C", 0.8333, 0.5, 0.473], ["C", 0.0, 0.8333, 0.473], ["C", 0.0, 0.3333, 0.473], ["Si", 0.1667, 0.6667, 0.4319], ["Si", 0.3333, 0.0, 0.4319], ["Si", 0.1667, 0.1667, 0.4319], ["Si", 0.3333, 0.5, 0.4319], ["Si", 0.5, 0.8333, 0.4319], ["Si", 0.5, 0.3333, 0.4319], ["Si", 0.6667, 0.6667, 0.4319], ["Si", 0.8333, 0.0, 0.4319], ["Si", 0.6667, 0.1667, 0.4319], ["Si", 0.8333, 0.5, 0.4319], ["Si", 0.0, 0.8333, 0.4319], ["Si", 0.0, 0.3333, 0.4319], ["C", 1.0, 0.5, 0.4183], ["C", 0.1667, 0.8333, 0.4183], ["C", 0.0, 0.0, 0.4183], ["C", 0.1667, 0.3333, 0.4183], ["C", 0.3333, 0.6667, 0.4183], ["C", 0.3333, 0.1667, 0.4183], ["C", 0.5, 0.5, 0.4183], ["C", 0.6667, 0.8333, 0.4183], ["C", 0.5, 1.0, 0.4183], ["C", 0.6667, 0.3333, 0.4183], ["C", 0.8333, 0.6667, 0.4183], ["C", 0.8333, 0.1667, 0.4183], ["Si", 1.0, 0.5, 0.3771], ["Si", 0.1667, 0.8333, 0.3771], ["Si", 0.0, 0.0, 0.3771], ["Si", 0.1667, 0.3333, 0.3771], ["Si", 0.3333, 0.6667, 0.3771], ["Si", 0.3333, 0.1667, 0.3771], ["Si", 0.5, 0.5, 0.3771], ["Si", 0.6667, 0.8333, 0.3771], ["Si", 0.5, 1.0, 0.3771], ["Si", 0.6667, 0.3333, 0.3771], ["Si", 0.8333, 0.6667, 0.3771], ["Si", 0.8333, 0.1667, 0.3771], ["C", 0.1667, 0.6667, 0.3634], ["C", 0.3333, 0.0, 0.3634], ["C", 0.1667, 0.1667, 0.3634], ["C", 0.3333, 0.5, 0.3634], ["C", 0.5, 0.8333, 0.3634], ["C", 0.5, 0.3333, 0.3634], ["C", 0.6667, 0.6667, 0.3634], ["C", 0.8333, 0.0, 0.3634], ["C", 0.6667, 0.1667, 0.3634], ["C", 0.8333, 0.5, 0.3634], ["C", 0.0, 0.8333, 0.3634], ["C", 0.0, 0.3333, 0.3634], ["H", 0.1667, 0.6667, 0.3401], ["H", 0.3333, 0.0, 0.3401], ["H", 0.1667, 0.1667, 0.3401], ["H", 0.3333, 0.5, 0.3401], ["H", 0.5, 0.8333, 0.3401], ["H", 0.5, 0.3333, 0.3401], ["H", 0.6667, 0.6667, 0.3401], ["H", 0.8333, 0.0, 0.3401], ["H", 0.6667, 0.1667, 0.3401], ["H", 0.8333, 0.5, 0.3401], ["H", 0.0, 0.8333, 0.3401], ["H", 0.0, 0.3333, 0.3401], ["Si", 0.9972, 0.5006, 0.9985], ["Si", 0.1713, 0.8368, 0.9991], ["Si", 0.0001, 0.9979, 0.0094], ["Si", 0.1563, 0.3273, 0.0002], ["Si", 0.3281, 0.6585, 0.9989], ["Si", 0.3296, 0.1679, 0.0005], ["Si", 0.4981, 0.4999, 0.9984], ["Si", 0.665, 0.8268, 0.9995], ["Si", 0.5029, 0.9915, 0.0001], ["Si", 0.6618, 0.3239, 0.9973], ["Si", 0.8305, 0.6623, 0.9977], ["Si", 0.832, 0.1619, 0.9999], ["C", 0.1652, 0.6667, 0.0127], ["C", 0.3365, 0.001, 0.013], ["C", 0.1641, 0.1657, 0.0154], ["C", 0.3278, 0.4935, 0.0133], ["C", 0.4979, 0.8248, 0.0137], ["C", 0.4988, 0.3321, 0.013], ["C", 0.6676, 0.6645, 0.0132], ["C", 0.8314, 0.9956, 0.0142], ["C", 0.6658, 0.1609, 0.0134], ["C", 0.8295, 0.4967, 0.0123], ["C", 0.9994, 0.8295, 0.0128], ["C", 0.9946, 0.3326, 0.0136], ["Si", 0.1668, 0.6666, 0.054], ["Si", 0.3351, 0.0004, 0.0543], ["Si", 0.1673, 0.1678, 0.0562], ["Si", 0.3323, 0.499, 0.0542], ["Si", 0.4992, 0.8309, 0.0545], ["Si", 0.5005, 0.3334, 0.0539], ["Si", 0.6662, 0.6653, 0.0541], ["Si", 0.8321, 0.9992, 0.0558], ["Si", 0.6666, 0.1665, 0.0543], ["Si", 0.8316, 0.4988, 0.0536], ["Si", 0.9995, 0.8313, 0.0554], ["Si", 0.9987, 0.3343, 0.0544], ["C", 0.1667, 0.5, 0.0684], ["C", 0.3333, 0.8333, 0.0684], ["C", 0.1667, 1.0, 0.0684], ["C", 0.3333, 0.3333, 0.0684], ["C", 0.5, 0.6667, 0.0684], ["C", 0.5, 0.1667, 0.0684], ["C", 0.6667, 0.5, 0.0684], ["C", 0.8333, 0.8333, 0.0684], ["C", 0.6667, 1.0, 0.0684], ["C", 0.8333, 0.3333, 0.0684], ["C", 0.0, 0.6667, 0.0684], ["C", 0.0, 0.1667, 0.0684], ["Si", 0.1667, 0.5, 0.1096], ["Si", 0.3333, 0.8333, 0.1096], ["Si", 0.1667, 1.0, 0.1096], ["Si", 0.3333, 0.3333, 0.1096], ["Si", 0.5, 0.6667, 0.1096], ["Si", 0.5, 0.1667, 0.1096], ["Si", 0.6667, 0.5, 0.1096], ["Si", 0.8333, 0.8333, 0.1096], ["Si", 0.6667, 1.0, 0.1096], ["Si", 0.8333, 0.3333, 0.1096], ["Si", 0.0, 0.6667, 0.1096], ["Si", 0.0, 0.1667, 0.1096], ["C", 0.1667, 0.6667, 0.1233], ["C", 0.3333, 0.0, 0.1233], ["C", 0.1667, 0.1667, 0.1233], ["C", 0.3333, 0.5, 0.1233], ["C", 0.5, 0.8333, 0.1233], ["C", 0.5, 0.3333, 0.1233], ["C", 0.6667, 0.6667, 0.1233], ["C", 0.8333, 0.0, 0.1233], ["C", 0.6667, 0.1667, 0.1233], ["C", 0.8333, 0.5, 0.1233], ["C", 0.0, 0.8333, 0.1233], ["C", 0.0, 0.3333, 0.1233], ["Si", 0.1667, 0.6667, 0.1644], ["Si", 0.3333, 0.0, 0.1644], ["Si", 0.1667, 0.1667, 0.1644], ["Si", 0.3333, 0.5, 0.1644], ["Si", 0.5, 0.8333, 0.1644], ["Si", 0.5, 0.3333, 0.1644], ["Si", 0.6667, 0.6667, 0.1644], ["Si", 0.8333, 0.0, 0.1644], ["Si", 0.6667, 0.1667, 0.1644], ["Si", 0.8333, 0.5, 0.1644], ["Si", 0.0, 0.8333, 0.1644], ["Si", 0.0, 0.3333, 0.1644], ["C", 1.0, 0.5, 0.1779], ["C", 0.1667, 0.8333, 0.1779], ["C", 0.0, 0.0, 0.1779], ["C", 0.1667, 0.3333, 0.1779], ["C", 0.3333, 0.6667, 0.1779], ["C", 0.3333, 0.1667, 0.1779], ["C", 0.5, 0.5, 0.1779], ["C", 0.6667, 0.8333, 0.1779], ["C", 0.5, 1.0, 0.1779], ["C", 0.6667, 0.3333, 0.1779], ["C", 0.8333, 0.6667, 0.1779], ["C", 0.8333, 0.1667, 0.1779], ["Si", 1.0, 0.5, 0.2191], ["Si", 0.1667, 0.8333, 0.2191], ["Si", 0.0, 0.0, 0.2191], ["Si", 0.1667, 0.3333, 0.2191], ["Si", 0.3333, 0.6667, 0.2191], ["Si", 0.3333, 0.1667, 0.2191], ["Si", 0.5, 0.5, 0.2191], ["Si", 0.6667, 0.8333, 0.2191], ["Si", 0.5, 1.0, 0.2191], ["Si", 0.6667, 0.3333, 0.2191], ["Si", 0.8333, 0.6667, 0.2191], ["Si", 0.8333, 0.1667, 0.2191], ["C", 0.1667, 0.6667, 0.2328], ["C", 0.3333, 0.0, 0.2328], ["C", 0.1667, 0.1667, 0.2328], ["C", 0.3333, 0.5, 0.2328], ["C", 0.5, 0.8333, 0.2328], ["C", 0.5, 0.3333, 0.2328], ["C", 0.6667, 0.6667, 0.2328], ["C", 0.8333, 0.0, 0.2328], ["C", 0.6667, 0.1667, 0.2328], ["C", 0.8333, 0.5, 0.2328], ["C", 0.0, 0.8333, 0.2328], ["C", 0.0, 0.3333, 0.2328], ["H", 0.1667, 0.6667, 0.2561], ["H", 0.3333, 0.0, 0.2561], ["H", 0.1667, 0.1667, 0.2561], ["H", 0.3333, 0.5, 0.2561], ["H", 0.5, 0.8333, 0.2561], ["H", 0.5, 0.3333, 0.2561], ["H", 0.6667, 0.6667, 0.2561], ["H", 0.8333, 0.0, 0.2561], ["H", 0.6667, 0.1667, 0.2561], ["H", 0.8333, 0.5, 0.2561], ["H", 0.0, 0.8333, 0.2561], ["H", 0.0, 0.3333, 0.2561], ["La", 0.8536, 0.3048, 0.9315], ["La", 0.4014, 0.4009, 0.7415], ["N", 0.4371, 0.8664, 0.7114], ["N", 0.9178, 0.2357, 0.8403], ["O", 0.3228, 0.6481, 0.9635], ["Lu", 0.8062, 0.7226, 0.8005], ["O", 0.8386, 0.6598, 0.631], ["La", 0.2081, 0.7024, 0.7305], ["O", 0.8407, 0.6694, 0.9616], ["O", 0.1764, 0.6371, 0.6816], ["O", 0.0253, 0.4827, 0.8953], ["O", 0.5051, 0.9703, 0.9647], ["O", 0.4695, 0.2697, 0.7786], ["N", 0.911, 0.6257, 0.7731], ["O", 0.5829, 0.3009, 0.7221], ["O", 0.6714, 0.3281, 0.633], ["O", 0.905, 0.2761, 0.7666], ["O", 0.8109, 0.1613, 0.6988], ["Lu", 0.4364, 0.0611, 0.7272], ["La", 0.4097, 0.0769, 0.9376], ["O", 0.3339, 0.8416, 0.9128], ["La", 0.3096, 0.4118, 0.9338], ["La", 0.1207, 0.351, 0.8685], ["O", 0.835, 0.1392, 0.9649], ["O", 0.9513, 0.9774, 0.7333], ["La", 0.5125, 0.3116, 0.6706], ["O", 0.9811, 0.8648, 0.8991], ["La", 0.142, 0.4319, 0.7883], ["O", 0.2935, 0.2572, 0.8482], ["O", 0.2251, 0.9437, 0.742], ["O", 0.3272, 0.9862, 0.8575], ["O", 0.6949, 0.8827, 0.9029], ["La", 0.1437, 0.0285, 0.6706], ["La", 0.8788, 0.4649, 0.8536], ["O", 0.9557, 0.1673, 0.9014], ["N", 0.6804, 0.7577, 0.7638], ["O", 0.9595, 0.7683, 0.6871], ["La", 0.0346, 0.2327, 0.7237], ["La", 0.0629, 0.698, 0.927], ["N", 0.7381, 0.5041, 0.8917], ["N", 0.2592, 0.2822, 0.6952], ["La", 0.8291, 0.7129, 0.7289], ["Lu", 0.7461, 0.0642, 0.8723], ["La", 0.5177, 0.2581, 0.8744], ["Lu", 0.3729, 0.8674, 0.6631], ["Lu", 0.4901, 0.7845, 0.9351], ["O", 0.174, 0.8544, 0.9637], ["La", 0.8137, 0.0784, 0.8003], ["La", 0.6675, 0.9256, 0.7237], ["La", 0.2732, 0.4837, 0.6671], ["O", 0.1362, 0.5782, 0.8357], ["Lu", 0.0996, 0.7165, 0.804], ["N", 0.5898, 0.9404, 0.8349], ["La", 0.7877, 0.1087, 0.6527], ["O", 0.3282, 0.1797, 0.6331], ["O", 0.1293, 0.3012, 0.9656], ["O", 0.3021, 0.1663, 0.9658], ["O", 0.9974, 0.508, 0.9627], ["O", 0.9417, 0.7147, 0.8385], ["Lu", 0.0145, 0.6512, 0.657], ["O", 0.5927, 0.068, 0.7657], ["Lu", 0.7041, 0.6993, 0.6592], ["N", 0.373, 0.4874, 0.7902], ["O", 0.7115, 0.8849, 0.6744], ["O", 0.3524, 0.6813, 0.6325], ["La", 0.8943, 0.9757, 0.9349], ["O", 0.1983, 0.9444, 0.8047], ["O", 0.6549, 0.1649, 0.8958], ["O", 0.3938, 0.6154, 0.898], ["O", 0.9659, 0.9983, 0.6323], ["O", 0.9434, 0.9531, 0.8065], ["O", 0.1432, 0.3216, 0.6321], ["O", 0.6237, 0.6112, 0.8289], ["O", 0.2068, 0.4797, 0.7357], ["O", 0.3736, 0.0614, 0.6828], ["La", 0.7414, 0.7054, 0.8751], ["La", 0.7239, 0.3415, 0.7632], ["N", 0.5029, 0.5165, 0.9618], ["O", 0.4439, 0.3071, 0.9152], ["N", 0.6561, 0.3063, 0.9603], ["La", 0.4563, 0.0584, 0.8082], ["La", 0.3578, 0.7753, 0.8672], ["La", 0.116, 0.9865, 0.8502], ["O", 0.2702, 0.7083, 0.7817], ["O", 0.678, 0.8378, 0.964], ["O", 0.9888, 0.4746, 0.631], ["N", 0.5536, 0.9995, 0.6338], ["La", 0.4995, 0.7315, 0.7957], ["O", 0.6305, 0.3072, 0.8274], ["O", 0.1628, 0.2265, 0.7652], ["N", 0.1765, 0.8432, 0.6367], ["Lu", 0.1057, 0.0125, 0.7682], ["Lu", 0.6529, 0.4792, 0.9383], ["Lu", 0.4597, 0.3892, 0.8158], ["O", 0.6192, 0.5728, 0.6956], ["O", 0.5119, 0.5207, 0.6348]]}, "definitions": "The barrier for holes is the channel's valence edge less the insulator's, and that for electrons is the insulator's conduction edge less the channel's. By our own rule, the glass's valence edge passes over one filled level for every 20 anions, which in oxides usually puts it 0.2 to 0.7 eV under the highest, and with nitrogen can put it further. Its conduction edge passes over up to as many empty levels that are spread over fewer than ten atoms.", "notes_on_the_results": {"caveats": ["Half or more of this design's stacks partly crystallised, so its mean barriers aren't those of a wholly amorphous insulator."]}, "run_times": ["r²SCAN and HSE06 on the channel's crystal (8 atoms): 8 s on 16 vCPUs (Intel Xeon).", "melt, quench and vibrations of the glass with PET-MAD, 6 runs (95 atoms): 1,279 to 1,989 s each on 4 vCPUs (AMD EPYC).", "r²SCAN relaxation of the glass in the DFT code, 6 runs (95 atoms): 435 to 1,860 s each on 16 vCPUs (Intel Xeon).", "levels of the glass in the DFT code, once with HSE06 and twice with dielectric-dependent PBE0, 6 runs (95 atoms): 845 to 1,136 s each on 16 vCPUs (Intel Xeon).", "melt and quench of the insulator on the channel with PET-MAD, 10 runs (264 atoms): 1,135 to 1,459 s each on 16 vCPUs (AMD EPYC).", "r²SCAN relaxation of the stack in the DFT code, 10 runs (360 atoms): 376 to 1,543 s each on 16 vCPUs (Intel Xeon)."]}